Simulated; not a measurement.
{"formula": "Sr5Cd2Sb5F", "space_group": "Cmcm", "property": "surface energy and work function", "of": {"face": "(0 1 0)", "terminations": ["Sr, with 2 Cd at 0.67 Å, 2 Sb at 1.07 Å, F at 1.20 Å, Sb at 2.34 Å, 2 Sr at 2.82 Å, 2 Sr at 3.77 Å, Sb at 4.25 Å, F at 5.39 Å, 2 Sb at 5.53 Å, 2 Cd at 5.92 Å, Sr at 6.59 Å and Sr at 6.67 Å beneath it as cut", "half a plane of Sr, with 2 Sb at 2.06 Å beneath it as cut"]}, "method": {"name": "r²SCAN+rVV10 on a slab", "program": "dft", "known_error": "In our r²SCAN tests, work functions were 0.2 eV too low on average and up to 0.7 (37 faces of 16 crystals), and five elements' mean surface energies within 21% of measurement; compounds' are untested."}, "notes": ["The surface stress is rough: in our test on one face of a metal, it went from 0.8 to 1.9 N/m with the mesh and the thickness.", "The cut parts a slightly buckled plane of atoms, and a face that ends in the whole plane can have very different values.", "The cut breaks 11.4 Sr–Sb (3.32 to 3.62 Å), 5.7 Sr–Cd (3.48 Å) and 2.8 Cd–Sb (2.99 Å) bonds per nm², for the two new faces together.", "The slab's two sides differ, so its energy and stress are their means, and any pair of numbers is in the order of the terminations.", "The slab is bare and stoichiometric. A learned potential (PET-OMat) chose its cut and starting positions, from which r²SCAN+rVV10 relaxed it, with its middle held. A reconstruction may have been missed, and no other thickness was tried.", "The values leave out spin–orbit coupling."], "caution": "The crystal's structure or ground state is in some doubt; see the notes after the results.", "values": {"mean_surface_energy_J_per_m2": 0.71, "work_function_eV": [3.69, 2.27], "mean_tensile_surface_stress_averaged_over_directions_N_per_m": 0.1, "outer_atoms_move_out_from_slab_middle_A": [{"Sr": -0.6}, {"Sr": -0.19}]}, "structure": {"cell": {"a": 4.753, "b": 22.161, "c": 14.777}, "sites": [["Sr", "4a", 0, 0, 0], ["Sr", "4c", 0, 0.0976, 0.25], ["Sr", "4c", 0, 0.8988, 0.25], ["Sr", "8f", 0, 0.2716, 0.12], ["Cd", "8f", 0, 0.3686, 0.586], ["Sb", "4c", 0, 0.7068, 0.25], ["Sb", "8f", 0, 0.1494, 0.5189], ["Sb", "8f", 0, 0.4954, 0.6546], ["F", "4c", 0, 0.3444, 0.25]], "relaxed_in": "r²SCAN+rVV10", "starting_structure": "a measured one from the Crystallography Open Database", "slab": {"atoms": 26, "thickness_A": 11.1, "surface_cell": {"a": 4.75, "b": 14.78, "gamma": 90.0}}}, "ground_state": {"method": "r²SCAN+rVV10", "program": "dft", "energy_above_hull_meV_per_atom": 0, "magnetic_order": "none"}, "notes_on_the_results": {"notes": ["Another cut of this face gives 0.82 J/m², as the mean of its two sides.", "The remaining notes are on the crystal's structure and ground state.", "The ground state's bands, in r²SCAN+rVV10, touch or overlap only slightly, and that functional can close a real gap."]}, "run_times": {"this_property": ["The learned potential PET-OMat, first guess at the structure, which DFT may not use (26 atoms): 12 s on 4 vCPUs (AMD EPYC).", "The learned potential PET-OMat, screening and relaxations of candidate slabs, 4 runs: from 9 s (at most 112 atoms) to 9.4 min (at most 112 atoms, 13 faces) on 16 vCPUs (AMD EPYC), summing to 12 min.", "r²SCAN+rVV10 relaxation in a fixed cell, 6 runs (cell with vacuum): from 63 s (26 atoms, 24 k-points, 5 steps) to 8.6 min (52 atoms, 16 k-points, 10 steps) on 16 vCPUs (Intel Xeon), summing to 29 min.", "r²SCAN+rVV10 single point, 11 runs: from 86 s (26 atoms, 48 k-points, cell with vacuum) to 8.4 min (26 atoms, 336 k-points) on 16 vCPUs (Intel Xeon), summing to 41 min.", "Together these used 22 vCPU-hours.", "These runs were for 6 cuts of its faces together."]}}